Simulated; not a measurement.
{"formula": "La2Pd5Zn", "space_group": "I4mm", "property": "relaxed structure and formation energy", "method": {"name": "r²SCAN", "program": "dft", "known_error": "On alloys and other crystals with few anions or none in our tests, it missed measured formation enthalpies by 0.05 eV per atom and volumes by 1.5% on average. Its competing phases and elements may have used any of our builds. Put on one zero, their energies agreed within 0.13 meV per atom in nine of ten, but about one magnetic run in fifty ended in another state."}, "notes": ["A learned potential took the relaxation's first steps, and DFT finished it. No distortion of lower symmetry was looked for, except any that an order of spins or orbitals brings, so the crystal may be unstable against one.", "The hull is built from a list of measured and predicted phases of these elements, in the same method. Most of those were relaxed by a learned potential and then loosely by DFT, which in a few left the potential's cell as it was.", "In our tests the cohesive energies of 22 transition metals missed by 0.4 eV per atom on average, and a compound carries its elements' errors in proportion.", "The states at the Fermi level are averaged over about 0.1 eV.", "A label such as Pd1 counts that element's sites, in the structure's order.", "The formation energy is relative to double hcp La, fcc Pd (ferromagnetic in r²SCAN, unlike the real metal; the moments lower that metal by about 10 meV per Pd atom) and hcp Zn.", "Our list of phases has no other structure of this formula, so none was compared."], "caution": "Some of these results are doubtful; see the notes after them.", "structure": {"cell": {"a": 6.228, "c": 8.319}, "sites": [["La", "4b", 0, 0.5, 0], ["Pd", "2a", 0, 0, 0.0109], ["Pd", "8c", 0.2217, 0.2217, 0.2562], ["Zn", "2a", 0, 0, 0.706]], "relaxed_in": "r²SCAN", "before_relaxation": {"source": "a calculated one from the Alexandria database", "space_group": "I4mm", "cell": {"a": 6.282, "c": 8.251}, "sites": [["La", "4b", 0, 0.5, 0], ["Pd", "2a", 0, 0, 0.0042], ["Pd", "8c", 0.2225, 0.2225, 0.2562], ["Zn", "2a", 0, 0, 0.6896]]}}, "values": {"formation_energy_eV_per_atom": -0.731, "energy_above_hull_meV_per_atom": 100, "cohesive_energy_eV_per_atom": 4.46, "band_gap_eV": 0.0, "states_at_fermi_level_per_eV_per_atom": 0.59, "unenhanced_sommerfeld_coefficient_mJ_per_K2_per_mol_of_atoms": 1.39, "density_g_per_cm3": 9.01, "volume_Å3_per_atom": 20.17, "magnetic_order": "none", "dimensions_of_bonding": 3, "is_polar": true, "nearest_neighbours_Å": {"Pd–Zn": 2.49, "La–Pd": 3.0}, "neighbours": {"La": "10 Pd (4 at 3.00, 4 at 3.07 and 2 at 3.12 Å) and 2 Zn at 3.55 Å", "Pd1": "1 Zn at 2.54 Å, 8 Pd (4 at 2.82 and 4 at 3.24 Å) and 4 La at 3.12 Å", "Pd2": "1 Zn at 2.49 Å, 4 Pd (2 at 2.76, 1 at 2.82 and 1 at 3.24 Å) and 4 La (2 at 3.00 and 2 at 3.07 Å)", "Zn": "5 Pd (4 at 2.49 and 1 at 2.54 Å) and 4 La at 3.55 Å"}, "lowest_mixture_of_other_formulas": [{"formula": "La6Pd13Zn4", "space_group": "Im-3m", "share_of_atoms": 0.575, "formation_energy_eV_per_atom": -0.825, "structure_is_from": "the Materials Project"}, {"formula": "La4Pd12Zn", "space_group": "Im-3m", "share_of_atoms": 0.425, "formation_energy_eV_per_atom": -0.84, "structure_is_by_analogy": true}], "energy_above_that_mixture_meV_per_atom": 100}, "notes_on_the_results": {"notes": ["In a separate calculation of its elastic constants at 0 K, a strain lowered the structure's energy, so it came out mechanically unstable. These values are for it undistorted.", "No lower state came from starting with parallel spins."]}, "run_times": {"relaxation_and_ground_state": ["The learned potential PET-MAD, first guess at the structure, which DFT may not use (8 atoms): 10 s on 4 vCPUs (Intel Xeon).", "r²SCAN single point, 5 runs (8 atoms): from 16 s (192 k-points, light settings) to 43 s (8×8×8 k-mesh) on 4 vCPUs (Intel Xeon), summing to 2.0 min.", "r²SCAN relaxation (8 atoms, 6×6×6 k-mesh, 5 steps): 26 s on 4 vCPUs (Intel Xeon).", "r²SCAN single point with band energies (8 atoms, 7×7×7 k-mesh, bands at 145 k-points): 7 s on 16 vCPUs (AMD EPYC).", "Together these used 12 vCPU-minutes."]}}